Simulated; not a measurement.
{"formula": "BiCuOSe", "space_group": "P4/nmm", "property": "core-level binding energy in X-ray photoemission", "of": {"line": "O 1s"}, "method": {"name": "HSE06 without the valence electrons' spin–orbit coupling, with a core electron taken out of one atom in a supercell of 64 atoms, and the valence electrons relaxed (ΔSCF)", "program": "dft", "known_error": "In our tests without moments, this calculation in HSE06 missed 25 measured lines of B to Ti by 0.45 eV on average, mostly on the low side."}, "notes": ["The hole leaves the supercell charged. The DFT code adds 0.16 eV for its periodic images, with the electrons' permittivity of 11.7 to 13.5 that it gives in r²SCAN.", "Counted from the valence band's top, an energy tells as much of that top as of the atom's charge, and a spectrum that is counted from the Fermi level would lie higher.", "The energies are the calculation's own, with no measured line to set their scale. In the supercell, the DFT code's search for a lower state of the electrons was off. Satellites, vibrations and surfaces are left out.", "The remaining notes are on the crystal's structure and ground state.", "The ground state's two gaps alone don't show whether spin–orbit coupling has inverted the bands.", "r²SCAN puts Cu's and Ag's filled d levels too high, so such a compound's gap is typically 0.6 to 1.1 eV too narrow, and can close.", "With spin–orbit coupling a gap in r²SCAN is usually too narrow, unless the bands are inverted, so it needn't be nearer the real one than the gap without."], "values": {"binding_energy_from_the_valence_band_top_eV": 528.74, "counted_from": "the valence band's top"}, "structure": {"origin_choice": 2, "cell": {"a": 3.916, "c": 9.035}, "sites": [["Bi", "2c", 0.25, 0.25, 0.3612], ["Cu", "2a", 0.75, 0.25, 0], ["O", "2b", 0.75, 0.25, 0.5], ["Se", "2c", 0.25, 0.25, 0.8276]], "relaxed_in": "r²SCAN", "starting_structure": "a calculated one from the Materials Project"}, "ground_state": {"method": "r²SCAN", "program": "dft", "energy_above_hull_meV_per_atom": 0, "magnetic_order": "none"}, "notes_on_the_results": {"notes": ["The same calculation in plain r²SCAN gives 529.90 eV. Part of that difference is the core's own, and alike in all of the element's crystals."]}, "run_times": {"this_property": ["HSE06 single point (8 atoms, 64 k-points): 11 s on 16 vCPUs (AMD EPYC).", "r²SCAN DFPT permittivity and Born charges with their ground state (8 atoms, 256 k-points, 1,014-point k-mesh for the density and further k-points of its own for the field's response): 49 s on 16 vCPUs (AMD EPYC).", "pydefect, image-charge correction: 2 s on 4 vCPUs (Intel Xeon).", "HSE06 ΔSCF core-level binding energy from a ground state and a spin-polarised core-hole run (64 atoms, 2×2×2 k-mesh): 64 min on 32 vCPUs (AMD EPYC).", "r²SCAN single point (8 atoms, 64 k-points): 5 s on 4 vCPUs (AMD EPYC).", "r²SCAN ΔSCF core-level binding energy from a ground state and a spin-polarised core-hole run (64 atoms, 2×2×2 k-mesh): 91 s on 16 vCPUs (AMD EPYC).", "Together these used 35 vCPU-hours."]}}